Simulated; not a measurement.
{"formula": "RbCuMn2Cl7", "space_group": "I-4m2", "property": "magnetic ground state among collinear orders", "method": {"name": "r²SCAN+U (U = 1.7 eV on Mn)", "program": "dft", "known_error": "On oxides and halides with a U in our tests, it told rightly whether a magnet has a net moment or is an antiferromagnet in 158 of 184, missed measured ordered moments by 0.3 μB on average, and gave an order to 10 of 11 that really have none. Its competing phases and elements may have used any of our builds. Put on one zero, their energies agreed within 0.13 meV per atom in nine of ten, but about one magnetic run in fifty ended in another state."}, "notes": ["The moments are spins alone, and a site's is that within a sphere whose radius is about 0.4 of its atom's shortest bond.", "A label such as Cl2 counts that element's sites, in the structure's order.", "The polarisation is averaged over about 0.1 eV.", "r²SCAN binds monovalent Cu in halides too weakly against divalent Cu and the metal, by 0.3 to 0.5 eV for each Cu atom in our tests against measurement. So it makes the real CuCl, CuBr and CuI unstable, and halides with less Cu too stable."], "caution": "Some of these results are doubtful; see the notes after them.", "values": {"magnetic_order": "ferrimagnetic", "kind_of_order_is_decided_in_this_method": false, "net_moment_μB_per_formula_unit": 9.0, "magnetisation_T": 0.4, "site_moments_μB": {"Cu": -0.52, "Mn": 4.42, "Cl2": -0.06, "Cl4": 0.03}, "spin_polarisation_at_fermi_level_percent": 100, "whole_band_gap_of_the_insulating_spin_eV": 3.76, "list_of_orders": [{"order": "the ground state's order (spins opposed in all of the Cu–Mn pairs at 3.59 Å, none of the Cu–Cu pairs at 5.05 Å, none of the Mn–Mn pairs at 5.05 Å and none at 5.08 Å)", "energy_meV_per_magnetic_atom": -0.9}, {"order": "spins opposed in half of the Cu–Mn pairs at 3.59 Å, none of the Cu–Cu pairs at 5.05 Å, none of the Mn–Mn pairs at 5.05 Å and none at 5.08 Å", "energy_meV_per_magnetic_atom": -0.4}, {"order": "parallel spins", "energy_meV_per_magnetic_atom": 0}, {"order": "spins opposed in half of the Cu–Mn pairs at 3.59 Å, all of the Cu–Cu pairs at 5.05 Å, all of the Mn–Mn pairs at 5.05 Å and all at 5.08 Å", "energy_meV_per_magnetic_atom": 19.6}]}, "structure": {"cell": {"a": 5.052, "c": 20.339}, "sites": [["Rb", "2a", 0, 0, 0], ["Cu", "2c", 0, 0.5, 0.25], ["Mn", "4e", 0, 0, 0.3752], ["Cl", "2b", 0, 0, 0.5], ["Cl", "4e", 0, 0, 0.255], ["Cl", "4f", 0, 0.5, 0.1349], ["Cl", "4f", 0, 0.5, 0.6126]], "relaxed_in": "r²SCAN+U (U = 1.7 eV on Mn)", "starting_structure": "a calculated one from the Alexandria database"}, "ground_state": {"method": "r²SCAN+U", "program": "dft", "energy_above_hull_meV_per_atom": 70}, "notes_on_the_results": {"notes": ["By their coarse meshes of k-points, the list's energies can be several meV off.", "The magnetic order is undecided, since the lowest states are too close to rank with confidence. One of them has a net moment of 10.7 μB per formula unit, and the values are for another. Spins are opposed in all of the Cu–Mn pairs at 3.59 Å and in none of the Cu–Cu pairs at 5.05 Å. The pairs that Cl bridges at over 140° are Cu–Cl–Cu at 5.05 Å (175°), all parallel; and Mn–Cl–Mn at 5.05 Å (169 to 171°) and 5.08 Å (180°), all parallel.", "This is the lowest state found from ten collinear starts. The list's distances and energies, per Cu or Mn atom, are from rougher runs with fewer k-points, on the structure relaxed from parallel spins. With the full k-points, and relaxed only where that promised a gain, this state lies 1.3 meV per Cu or Mn atom below parallel spins. Relaxing this order promised next to no gain, so its structure is the one to which the parallel start relaxed. The list leaves out further states, from +1.9 up.", "The electrons with a U may settle in several states, and this is the lowest that a search found in this cell.", "The ground state's Fermi level lies about 0.5 eV below a gap of about 3.0 eV, with 1 hole between them for every 11 atoms. It is a half-metal, with its gap in the minority spin.", "The crystal comes out as a metal with its U, which suits insulators: a U favours moments, and an order of charges or orbitals that would open a gap can be missed."]}}